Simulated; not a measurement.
{"formula": "YSc4Mg2", "space_group": "Cmmm", "property": "Bader charges", "method": {"name": "r²SCAN, with Bader's analysis of the density", "program": "our DFT code", "known_error": "In our tests on over 100 crystals, our DFT code's and VASP's mean charges of an element differed by 0.01 e in the median, and by about 0.3 e at most, in perchlorates, where our DFT code's match a calculation with all the electrons."}, "notes": ["Sites are numbered by element in the order of the structure's list, and are given only where an element's atoms differ by 0.05 e or more.", "A Bader charge is not an oxidation state: in a salt it's usually smaller, and in an alloy it also counts how the atoms share the space.", "Our own script averages the atoms' charges, and gives any maximum of the density on a bond between two like atoms of a non-metal or metalloid to those atoms.", "Electrons between the atoms, as in an electride, count as an atom's unless the density has a maximum there.", "The remaining notes are on the crystal's structure and ground state.", "r²SCAN can give a metal moments that are too large, or that the real one lacks, and can choose the wrong order."], "caution": "Some of these results are doubtful; see the notes after them.", "values": {"mean_charges_e": {"Y": 0.13, "Sc": 0.38, "Mg": null}, "charges_of_unlike_sites_e": {"Sc1": 0.48, "Sc2": 0.28}, "mean_basin_volumes_Å3": {"Y": 28.2, "Sc": 23.1, "Mg": 27.3}, "electrons_outside_the_atoms_per_formula_unit": null}, "structure": {"cell": {"a": 4.94, "b": 22.299, "c": 3.268}, "sites": [["Y", "2a", 0, 0, 0], ["Sc", "4i", 0, 0.1507, 0], ["Sc", "4j", 0, 0.4249, 0.5], ["Mg", "4j", 0, 0.2861, 0.5]], "relaxed_in": "r²SCAN", "starting_structure": "a calculated one from the Alexandria database"}, "ground_state": {"method": "r²SCAN", "program": "our DFT code", "energy_above_hull_meV_per_atom": 102, "magnetic_order": "antiferromagnetic"}, "notes_on_the_results": {"notes": ["The density has maxima away from the nuclei, whose 0.52 electrons per formula unit belong to no atom.", "Some are so faint that a small change of the density could remove them. Mg has −0.56 e with them and about −0.68 without, so its charge is not settled.", "The basins leave out 3% of the cell, where the density is under 0.001 electrons per bohr³ or belongs to no atom."]}, "run_times": {"this_property": ["Our DFT code, r²SCAN single point with Bader charges (7 atoms, 520 k-points, spin-polarised): 49 s on 16 vCPUs (AMD EPYC)."]}}